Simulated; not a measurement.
{"kind": "a ferroelectric domain wall in a random alloy", "material": "Al₀.₇₉₆Sc₀.₂₀₄N", "phase": "wurtzite (P6₃mc), whose non-polar parent has flat hexagonal layers. That phase is assumed, and needn't be the stable one, nor switch in practice", "condition": "on its own relaxed lattice", "wall": "180° wall on (10-10), the zigzag inversion boundary IDB*", "method": "Plane-wave PAW DFT at 0 K, with no applied field and no zero-point energy, in the DFT code, whose builds are named with the runs below. The main method is r²SCAN+rVV10, on whose forces the structures were relaxed. The periodic cell has 216 sites and two walls, and is 25 Å long. It holds one random arrangement (number 2), with the guests spread evenly over the planes, and its lattice is the single domain's, relaxed in the host's shape. The wall's energy is the mean of four walls, from two cells in which the domains have changed places, so that the alloy's local preference for either domain cancels. One wall was then put at four places, 2.8 Å apart, which climbing elastic bands join, with the wall held flat, so that all the rows of atoms in one plane reverse together. A wall that moves row by row meets lower barriers. The learned potential PET-MAD proposed starts and steps. It relaxed 6 shaken copies of each single domain, 11 of each place of the wall and several starting paths for each band, and DFT tried the lowest. A copy of a single domain in which a row had reversed wasn't counted, though in a rich alloy one can be lower. The values in r²SCAN, PBEsol, LDA and HSE06 are single points on the main method's structures, stretched as each one's lattice of the pure host is, which tend to agree better than separate relaxations would. In a rich alloy the pure host's stretch leaves the other methods under stress. The DFT code's energies are on a shifted 2×2×1 k-mesh, at a cutoff of 540 eV (510 in HSE06). Its search for lower electronic states was on for each of those points, which were closed shells, without spin.", "numerical_checks": "One arrangement in a small cell is only a sample. Along one series of AlScN the wall's energy strayed from a smooth trend by up to about 20%. Barriers hold only for the cell that is named, since in AlN eight lone defects' effects on one changed by 100% of their mean size, on average, in a cell of twice the area.", "series": ["The 180° wall on (10-10), the zigzag inversion boundary IDB*, in AlN alloyed with Sc, in arrangement 2, changing the share of its Al that is replaced", "The 180° wall on (10-10), the zigzag inversion boundary IDB*, in AlN with about 21% of its Al replaced, in arrangement 2, changing the guests"], "lab_check": "No measured barrier or binding energy was found, nor any directly measured wall energy, so those are unchecked. The main method met five of six marks on walls' structure and gap, which were set beforehand. At GaN's (10-10) wall one domain's Ga layers lie 7.5 pm along c from the other's N layers, against a measured 8 ± 1 (7% less), and the wall expands by 4.7 pm, against 0 ± 4, which is the miss (1.7% of the planes' spacing; Labat et al., doi:10.1021/acsnano.5b03857). That plane is lower than (11-20), as is seen. The gap there is unchanged within 0.4%, where luminescence suggests a fall of 0.55% (arXiv:1607.04036). That met its mark only barely, so small changes of a gap shouldn't be trusted. In GaN with 31% Sc, the steps between facing columns are 2% larger for the metals, and 15% smaller for N, than those imaged in a film that its authors modelled at that share (arXiv:2312.08645).", "wall_energy_mJ_per_m2": {"r²SCAN+rVV10": 163, "r²SCAN": 155, "PBEsol": 160, "LDA": 168, "HSE06": 154}, "mean_barrier_of_the_three_steps_in_both_directions_mJ_per_m2": {"r²SCAN+rVV10": 389, "r²SCAN": 390, "PBEsol": 350, "LDA": 366, "HSE06": 383}, "agreement": "The methods agree on the sign of the wall's energy, and span 8% of the largest value. The methods agree on the sign of the mean barrier to one step of the wall, and span 10% of the largest value.", "frame": "The wall lies in the xy plane, with the domain A above it and B below, and a step moves it upwards, so that B grows. From the non-polar parent, A's cations are shifted against its anions towards +x, and B's towards −x, and at a 90° wall both towards +z as well. A row is a line of atoms along x.", "steps": [{"band": 1, "cations_in_the_rows_that_reverse": {"Sc": 3, "Al": 9}, "barrier_upwards_and_downwards_eV": {"r²SCAN+rVV10": [1.988, 2.241], "r²SCAN": [2.005, 2.252], "PBEsol": [1.814, 2.039], "LDA": [1.865, 2.097], "HSE06": [1.973, 2.226]}}, {"band": 2, "cations_in_the_rows_that_reverse": {"Al": 9, "Sc": 3}, "barrier_upwards_and_downwards_eV": {"r²SCAN+rVV10": [1.991, 2.02], "r²SCAN": [2.002, 2.029], "PBEsol": [1.817, 1.83], "LDA": [1.877, 1.888], "HSE06": [1.956, 1.98]}}, {"band": 3, "cations_in_the_rows_that_reverse": {"Sc": 2, "Al": 10}, "barrier_upwards_and_downwards_eV": {"r²SCAN+rVV10": [3.001, 2.739], "r²SCAN": [2.999, 2.75], "PBEsol": [2.681, 2.441], "LDA": [2.773, 2.521], "HSE06": [2.943, 2.688]}}], "in_r²SCAN+rVV10": {"lattice_Å": {"a": 3.199, "c": 4.998}, "shift_between_the_domains_as_a_share_of_the_pure_host's": 0.946, "wall's_area_in_the_cell_Å2": 95.9, "pure_host's_wall_energy_mJ_per_m2": 257, "bonds_and_charges": {"about": "An ion's neighbours are the counter-ions within 1.27 times the mean of its three shortest bonds.", "in_a_single_domain": {"Al": {"ions_by_number_of_neighbours": {"4": 86}, "shortest_mean_longest_bond_Å": [1.85, 1.902, 1.984], "least_and_most_Bader_charge": [2.49, 2.5]}, "N": {"least_and_most_Bader_charge": [-2.5, -2.16]}, "Sc": {"ions_by_number_of_neighbours": {"4": 22}, "shortest_mean_longest_bond_Å": [2.026, 2.065, 2.165], "least_and_most_Bader_charge": [1.87, 1.9]}}, "within_2.9_Å_of_the_walls": {"Al": {"ions_by_number_of_neighbours": {"4": 38}, "shortest_mean_longest_bond_Å": [1.834, 1.899, 2.016], "least_and_most_Bader_charge": [2.49, 2.5]}, "N": {"least_and_most_Bader_charge": [-2.5, -2.17]}, "Sc": {"ions_by_number_of_neighbours": {"4": 10}, "shortest_mean_longest_bond_Å": [2.006, 2.065, 2.154], "least_and_most_Bader_charge": [1.88, 1.91]}}}}, "gap_on_the_k-mesh,_which_misses_Γ,_in_a_single_domain_and_with_the_walls_eV": {"r²SCAN+rVV10": [4.39, 4.37], "HSE06": [5.35, 5.29]}, "structure_in_r²SCAN+rVV10": {"about": "The atoms within 2.9 Å of the plane where the domains were joined, in Å.", "cell": [[9.996, 0.0, 0.0], [0.0, 9.597, 0.0], [-0.007, 1.558, 24.997]], "atoms": ["Sc -0.214 6.321 -1.913", "N 2.655 6.416 -1.874", "Al -0.310 0.043 -1.951", "N 2.705 0.042 -1.887", "Al -0.355 3.239 -1.880", "N 2.807 3.193 -1.742", "Al 4.630 6.441 -1.883", "N 7.728 6.288 -1.979", "Al 4.650 -0.016 -1.793", "N 7.836 0.020 -2.048", "Al 4.691 3.218 -1.840", "N 7.768 3.359 -1.952", "Al 2.111 8.049 -1.029", "N 0.133 8.109 -0.974", "Al 2.124 1.636 -0.971", "N 0.131 1.629 -1.012", "Al 2.217 4.765 -0.925", "N 0.314 4.648 -0.861", "Sc 7.320 7.988 -0.965", "N 5.167 7.978 -0.905", "Sc 7.349 1.644 -0.951", "N 5.222 1.613 -0.951", "Al 7.140 4.826 -1.002", "N 5.219 4.845 -1.073", "Al 0.254 8.029 0.914", "N 2.140 8.036 0.804", "Al 0.251 1.666 0.923", "N 2.139 1.752 0.888", "Al 0.352 4.752 1.006", "N 2.349 4.725 0.949", "Al 5.365 8.015 0.982", "N 7.301 8.003 1.127", "Al 5.354 1.605 0.965", "N 7.268 1.622 1.138", "Sc 5.181 4.827 0.978", "N 7.322 4.814 0.941", "Sc 2.749 9.657 1.817", "N -0.244 9.636 1.747", "Al 2.814 3.176 1.878", "N -0.268 3.215 1.915", "Sc 2.710 6.463 1.924", "N -0.182 6.395 1.891", "Al 7.854 9.615 1.927", "N 4.803 9.609 1.715", "Al 7.826 3.236 1.923", "N 4.699 3.069 1.932", "Al 7.856 6.381 1.916", "N 4.781 6.569 2.001"]}, "run_times": ["r²SCAN+rVV10 relaxation of the unit cell, with starts or steps proposed by the learned potential PET-MAD, and its Berry phases (4 atoms): 26 s on 8 vCPUs (AMD EPYC).", "r²SCAN+rVV10 relaxations and elastic bands of a clean wall in the DFT code, with starts or steps proposed by the learned potential PET-MAD (36 atoms): 259 s on 8 vCPUs (AMD EPYC).", "r²SCAN+rVV10 single points, with a search for lower electronic states (36 atoms): 39 s on 8 vCPUs (AMD EPYC).", "r²SCAN+rVV10 relaxations of the alloy's two single domains, in the DFT code, with starts or steps proposed by the learned potential PET-MAD (216 atoms): 272 s on 16 vCPUs (AMD EPYC).", "r²SCAN+rVV10 relaxations of the alloy with the wall at one place, in the DFT code, with starts or steps proposed by the learned potential PET-MAD, 5 runs (216 atoms): 127 to 238 s each on 16 vCPUs (AMD EPYC).", "r²SCAN+rVV10 elastic bands of one step of the wall, in the DFT code, with starts or steps proposed by the learned potential PET-MAD, 3 runs (216 atoms): 925 to 1,265 s each on 16 vCPUs (AMD EPYC).", "r²SCAN+rVV10 single points, with a search for lower electronic states (216 atoms): 936 s on 16 vCPUs (AMD EPYC).", "r²SCAN relaxation of the unit cell, with starts or steps proposed by the learned potential PET-MAD, and its Berry phases (4 atoms): 22 s on 8 vCPUs (AMD EPYC).", "r²SCAN single points, with a search for lower electronic states (216 atoms): 911 s on 16 vCPUs (AMD EPYC).", "PBEsol relaxation of the unit cell, with starts or steps proposed by the learned potential PET-MAD, and its Berry phases (4 atoms): 20 s on 8 vCPUs (AMD EPYC).", "PBEsol single points, with a search for lower electronic states (216 atoms): 244 s on 16 vCPUs (AMD EPYC).", "LDA relaxation of the unit cell, with starts or steps proposed by the learned potential PET-MAD, and its Berry phases (4 atoms): 17 s on 8 vCPUs (AMD EPYC).", "LDA single points, with a search for lower electronic states (216 atoms): 201 s on 16 vCPUs (AMD EPYC).", "HSE06 relaxation of the unit cell, with starts or steps proposed by the learned potential PET-MAD (4 atoms): 19 s on 8 vCPUs (AMD EPYC).", "HSE06 single points, with a search for lower electronic states (216 atoms): 132 s on one H200."]}